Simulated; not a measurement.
{"about": "The threshold displacement energy is the least kinetic energy that one atom of a crystal has to be given for a defect to be left behind. It decides which ions and electrons damage the crystal in plasma etching, ion implantation and electron microscopy, and it depends strongly on the direction of the kick.", "case": "Al, bonded to 4 As, in AlAs (zinc blende structure), kicked in one direction (about 3° off [1 1 0], 38° from pointing at a bonded neighbour)", "series": ["Displacing Al, bonded to 4 As, in AlAs (zinc blende structure), as the kick's direction (indexed in cubic axes) changes", "Displacing an atom A, bonded to 4 X, in crystals AX of the zinc blende structure, with the kick's direction fixed (about 3° off [1 1 0], 38° from pointing at a bonded neighbour), as the crystal changes"], "method": "Born–Oppenheimer molecular dynamics in r²SCAN, in VASP (plane waves to 300 eV, the PAW files Al, As, one mean-value k-point, no spin, and Gaussian smearing of 0.1 eV), in a cell of 144 atoms at the lattice constants of r²SCAN. One atom of the relaxed crystal is given the kick, and our own velocity Verlet integrator moves the atoms on VASP's forces. Friction on the half of the atoms that lie farthest from the kick stands in for the rest of the crystal. A trajectory ends once every atom is back on a site of its own element, though not necessarily its first one, or once the damage has stopped changing. What is left is then relaxed, and counts as damage if an atom is still out of place and the cell lies over 0.5 eV above the perfect one. The kick is raised in strides of 20%, or more while no atom gets far, and the first stride that leaves damage is halved. Where an atom first went over 1.8 bonds and came back, at under two thirds of the threshold, the kicks 9.5% on either side are tried too.", "limits": "The nuclei are classical and start at rest, with no thermal or zero-point motion, which would blur the threshold. The electrons stay in their lowest state without spin, so excited states and doping play no part. The cell as a whole is neutral, though a vacancy and an interstitial in it can take opposite charges. Damage counts as lasting if it's still there at the end, however small the barrier to its healing, so much of it may not survive at room temperature. A stronger kick doesn't always leave more damage, and a narrow window of damage can be missed between the kicks that were tried, or below them.", "tests_of_the_method": "The cell's size, the friction and the rules for ending a trajectory were tested without DFT, on 180 thresholds in eight classical models of Si, diamond, SiC, GaN, CdTe, quartz and MgO, against longer runs in cells of about 4,000 atoms with no friction, and with the damage relaxed in both. Of the thresholds for any damage, 60% were the same and 86% within 20%, but 8% differed by over a factor of 1.5, and those for a vacancy and an interstitial did about as well. In the same models a search in steps of 9.5% found a lower window of damage in a tenth of the cases, a median 30% lower. The PAW files' errors at short range are from two free atoms' energy in r²SCAN, in VASP at 400 eV, less that with all electrons, in PySCF. Of 24 relaxed vacancy–interstitial pairs that were drawn at random (in Al2O3, AlN, GaAs, Ge, MgO, Si3N4, SiC, SiGe, SiO2), and run for 0.5 ps at about 250 K, 24 lasted. ", "lab_check": "In tetrahedral semiconductors this method passed its check against measurements. It sets r²SCAN's least threshold for a vacancy and an interstitial, over 10 to 16 directions, against one study's least threshold for each atom, as measured by irradiation with electrons: Si in Si, 10.4 against 12.9 eV (−19%, Loferski and Rappaport, Phys. Rev. 111, 432 (1958)); Ge in Ge, 9.52 against 14.5 eV (−34%, Loferski and Rappaport, Phys. Rev. 111, 432 (1958)); C in diamond, 31.1 against 35 eV (−11%, Phys. Rev. B 14, 3690 (1976)); C in SiC (3C), 18 against 21 eV (−14%, Limoge, C. R. Physique 9, 370 (2008)); As in GaAs, 10.4 against 10 eV (+4%, Barry et al., IEEE Trans. Nucl. Sci. 37, 1726 (1990)); P in InP, 10.4 against 8 eV (+30%, Massarani and Bourgoin, Phys. Rev. B 34, 2470 (1986)); Ga in GaN, 23.7 against 19 eV (+25%, IEEE Trans. Nucl. Sci. (2002)). The median error is 19%, against a pass mark of 25%. Of the 13 pairs whose measured values differ by a factor of 1.5 or more, 11 are in the right order, against a mark of 80%, and the error in their log ratios is 32% of those ratios' size, against a mark of 50%. Our rule for an empty site was changed after InP's first results had been seen. That is 7 of the 14 atoms that were planned, and the rest were left out for their cost and their little use in chips. Indium in InP wasn't among them, as its two measurements disagree (3 to 4 eV, and 6.7), but our 10.4 eV is at least 55% over both, and with 6.7 the pairs' order would just miss its mark. Our damage may be among any element and has to last only a picosecond or less, whereas a measurement is put down to one element, and sees only defects that last far longer.", "crystal_in_r²SCAN": {"name": "AlAs (zinc blende structure)", "axes_in_which_directions_are_indexed_Å": {"a": [5.676, 0.0, 0.0], "b": [0.0, 5.676, 0.0], "c": [0.0, 0.0, 5.676]}, "volume_per_atom_Å³": 22.86, "masses_Da": {"Al": 26.98, "As": 74.92}, "shortest_distance_between_the_supercell's_images_Å": 16.5, "the_struck_atom's_bonds_Å": {"As": [2.46, 2.46, 2.46, 2.46]}, "the_struck_atom's_Bader_charge": 1.98, "mean_Bader_charges": {"Al": 1.98, "As": -1.98}}, "direction": {"name": "about 3° off [1 1 0], 38° from pointing at a bonded neighbour", "unit_vector": [0.698, 0.714, -0.051], "atoms_near_its_line": [{"element": "As", "ahead_Å": 1.93, "aside_Å": 1.52}, {"element": "Al", "ahead_Å": 4.01, "aside_Å": 0.21}, {"element": "As", "ahead_Å": 4.06, "aside_Å": 2.38}, {"element": "As", "ahead_Å": 4.1, "aside_Å": 2.31}]}, "threshold_displacement_energy_in_r²SCAN": {"for_any_lasting_damage": {"eV": 11.4, "between_eV": [10.9, 11.9]}, "for_a_vacancy_and_an_interstitial": {"eV": 11.4, "between_eV": [10.9, 11.9]}, "about": "Each is the middle of the two kicks that it lies between. The second needs an empty site: one that is left over when as many sites as possible are each given an atom of their own, within 0.8 of their shortest bond, or 0.65 for an atom of another element that has a nearer site. The second is usually sought up to three times the first, or 153 eV. The first also counts switched bonds and swapped atoms, if they cost over 0.5 eV. Either counts damage among any of the crystal's elements, and not only the struck one."}, "kicks_tried_in_r²SCAN": [{"kick_eV": 6.91, "outcome": "no damage: the crystal healed", "farthest_move_of_the_struck_atom_Å": 2.51, "most_kinetic_energy_of_another_atom_eV": 1.4, "fs": 227, "steps": 66, "drift_in_energy_as_percent_of_the_kick": 0.4}, {"kick_eV": 8.29, "outcome": "no damage: the crystal healed", "farthest_move_of_the_struck_atom_Å": 2.8, "most_kinetic_energy_of_another_atom_eV": 1.3, "fs": 235, "steps": 71, "drift_in_energy_as_percent_of_the_kick": 0.4}, {"kick_eV": 9.95, "outcome": "no damage: the crystal healed", "farthest_move_of_the_struck_atom_Å": 3.17, "most_kinetic_energy_of_another_atom_eV": 1.4, "fs": 292, "steps": 86, "drift_in_energy_as_percent_of_the_kick": -0.4}, {"kick_eV": 10.9, "outcome": "no damage: the crystal healed", "farthest_move_of_the_struck_atom_Å": 3.5, "most_kinetic_energy_of_another_atom_eV": 1.5, "fs": 291, "steps": 91, "drift_in_energy_as_percent_of_the_kick": -0.3}, {"kick_eV": 11.9, "outcome": "damage (empty sites: 1 Al; atoms between sites or sharing one: 1 Al)", "farthest_move_of_the_struck_atom_Å": 5.1, "most_kinetic_energy_of_another_atom_eV": 1.5, "stored_energy_eV": 5.43, "fs": 875, "steps": 201, "drift_in_energy_as_percent_of_the_kick": -0.5}], "course_of_the_weakest_damaging_kick_in_r²SCAN": {"kick_eV": 11.9, "columns": ["fs", "the struck atom's distance from its site, Å", "its kinetic energy, eV", "the cell's potential energy, eV"], "rows": [[3.67, 0.34, 11.33, 0.57], [4.92, 0.45, 10.88, 1.01], [7.51, 0.67, 9.6, 2.26], [11.77, 1.0, 7.28, 4.32], [16.6, 1.31, 6.42, 4.4], [24.85, 1.79, 6.36, 3.7], [37.33, 2.46, 4.48, 5.55], [53.33, 3.15, 2.0, 7.73], [82.07, 3.77, 0.78, 8.44], [120.8, 4.34, 0.83, 9.33], [183.79, 4.96, 0.28, 8.88], [271.44, 5.09, 0.02, 7.76], [407.79, 4.74, 0.09, 8.0], [607.45, 4.91, 0.11, 7.52]], "highest_potential_energy": {"eV": 10.62, "as_percent_of_the_kick": 89, "fs": 140.0, "the_struck_atom's_distance_from_its_site_Å": 4.65}, "most_kinetic_energy_of_another_atom": {"element": "As", "eV": 1.55, "fs": 24.8}, "closest_approaches_Å": {"Al–Al": 2.42, "Al–As": 1.86, "As–As": 2.99}, "error_of_the_PAW_files_for_two_free_atoms_that_close_as_percent_of_the_kick": {"Al–As": 0.0}}, "what_it_leaves_in_r²SCAN": {"kick_eV": 11.9, "the_struck_atom_ends": "between sites, 4.8 Å from its start", "empty_sites": [{"element": "Al", "from_the_struck_atom's_site_Å": 0.0}], "atoms_out_of_place": 1, "those_atoms": [{"atom": "the struck Al (number 0)", "moved_Å": 4.81, "nearest_site": "As", "from_that_site_Å": 2.42, "from_the_nearest_empty_site_or_its_periodic_image_Å": 4.81, "neighbours_Å": [["As", 2.43], ["As", 2.44], ["As", 2.44], ["As", 2.5], ["Al", 3.01], ["Al", 3.01], ["Al", 3.01]]}], "atoms_that_took_a_like_atom's_site": 0, "stored_energy_eV": 5.43, "stored_as_percent_of_the_kick": 46}, "energies_by_method": {"about": "Single points in VASP, without spin, on the r²SCAN structures from the kick of 11.9 eV, each less the perfect cell's energy in the same method. They show how far the methods agree on the energies behind the threshold, and aren't thresholds themselves.", "potential_energy_of_its_highest_frame": {"r²SCAN": {"eV": 10.62}, "PBEsol": {"eV": 8.98, "percent_over_r²SCAN": -15.5}, "RPBE": {"eV": 9.34, "percent_over_r²SCAN": -12.1}, "HSE06": {"eV": 10.55, "percent_over_r²SCAN": -0.7}, "with_other_settings": {"r²SCAN on four k-points": {"eV": 10.61, "percent_over_r²SCAN": -0.1}, "r²SCAN at 500 eV, with the PAW files Al_GW, As_GW": {"eV": 10.63, "percent_over_r²SCAN": 0.1}}, "the_methods_agree_on_its_sign": true}, "energy_stored_in_the_relaxed_damage": {"r²SCAN": {"eV": 5.43}, "PBEsol": {"eV": 4.61, "percent_over_r²SCAN": -15.1}, "RPBE": {"eV": 4.7, "percent_over_r²SCAN": -13.4}, "HSE06": {"eV": 5.48, "percent_over_r²SCAN": 0.8}, "with_other_settings": {"r²SCAN on four k-points": {"eV": 5.44, "percent_over_r²SCAN": 0.3}, "r²SCAN at 500 eV, with the PAW files Al_GW, As_GW": {"eV": 5.48, "percent_over_r²SCAN": 0.9}}, "the_methods_agree_on_its_sign": true}, "spin": "In r²SCAN, a start from parallel moments on the atoms around the damage finds no lower state with spin."}, "projectiles_from_r²SCAN's_threshold_for_any_damage": {"about": "The least energy with which each could hand a free atom of this element 11.4 eV, in one head-on collision. These aren't a real ion's thresholds: it loses energy on its way in and pushes on several atoms at once, but in a compound can hand on more by way of another element's atom.", "ions_eV": {"H": 82.1, "He": 25.3, "B": 14.0, "F": 11.8, "Ar": 11.8, "As": 14.6, "Xe": 20.2}, "electron_keV": 125.0}, "structures": {"about": "Lengths are in Å, positions are Cartesian, and atoms are counted from 0.", "primitive_cell": {"symbols": ["Al", "As"], "cell": [[0.0, 2.8381, 2.8381], [2.8381, 0.0, 2.8381], [2.8381, 2.8381, 0.0]], "positions": [[0.0, 0.0, 0.0], [1.4191, 1.4191, 1.4191]]}, "struck_atom_of_the_primitive_cell": 0, "supercell_in_primitive_vectors": [[-5, 2, 2], [-2, 5, -1], [2, 1, -5]], "struck_atom_of_the_supercell": {"number": 0, "starts_at": [14.191, -11.352, -2.838]}, "supercell_after_the_kick_of_11.9_eV": {"symbols": ["Al", "As", "Al", "As", "Al", "As", "Al", "As", "Al", "As", "Al", "As", "Al", "As", "Al", "As", "Al", "As", "Al", "As", "Al", "As", "Al", "As", "Al", "As", "Al", "As", "Al", "As", "Al", "As", "Al", "As", "Al", "As", "Al", "As", "Al", "As", "Al", "As", "Al", "As", "Al", "As", "Al", "As", "Al", "As", "Al", "As", "Al", "As", "Al", "As", "Al", "As", "Al", "As", "Al", "As", "Al", "As", "Al", "As", "Al", "As", "Al", "As", "Al", "As", "Al", "As", "Al", "As", "Al", "As", "Al", "As", "Al", "As", "Al", "As", "Al", "As", "Al", "As", "Al", "As", "Al", "As", "Al", "As", "Al", "As", "Al", "As", "Al", "As", "Al", "As", "Al", "As", "Al", "As", "Al", "As", "Al", "As", "Al", "As", "Al", "As", "Al", "As", "Al", "As", "Al", "As", "Al", "As", "Al", "As", "Al", "As", "Al", "As", "Al", "As", "Al", "As", "Al", "As", "Al", "As", "Al", "As", "Al", "As", "Al", "As", "Al", "As"], "cell": [[11.3525, -8.5144, -8.5144], [11.3525, -8.5144, 8.5144], [-11.3525, -8.5144, 8.5144]], "positions": [[16.97, -8.58, -5.62], [15.46, -10.09, -1.54], [14.11, -14.12, -0.07], [15.6, -12.77, 1.39], [14.19, -17.03, 2.83], [15.62, -15.61, 4.26], [17.01, -14.18, 2.81], [18.44, -12.78, 4.25], [14.2, -19.87, 5.68], [15.61, -18.45, 7.1], [8.51, -8.51, -5.68], [9.93, -7.11, -4.25], [8.55, -11.35, -2.84], [9.96, -9.95, -1.42], [11.4, -8.59, -2.92], [12.77, -7.16, -1.42], [8.59, -14.13, -0.06], [9.93, -12.77, 1.44], [11.42, -11.44, -0.08], [12.77, -9.95, 1.39], [8.63, -17.06, 2.87], [9.95, -15.59, 4.28], [11.37, -14.2, 2.83], [12.78, -12.77, 4.25], [14.19, -11.36, 2.8], [15.6, -9.94, 4.24], [8.56, -19.97, 5.78], [9.92, -18.43, 7.1], [11.37, -17.04, 5.69], [12.77, -15.61, 7.11], [14.19, -14.2, 5.67], [15.62, -12.78, 7.1], [8.49, -22.7, 8.51], [9.92, -21.28, 9.93], [5.68, -8.52, -2.85], [7.1, -7.11, -1.42], [2.82, -14.18, -0.01], [4.24, -12.75, 1.4], [5.69, -11.33, 0.0], [7.1, -9.93, 1.42], [8.54, -8.54, -0.02], [9.94, -7.11, 1.41], [2.58, -17.09, 2.91], [4.24, -15.63, 4.28], [5.65, -14.08, 2.87], [7.11, -12.75, 4.28], [8.52, -11.34, 2.84], [9.94, -9.93, 4.26], [11.37, -8.54, 2.81], [12.76, -7.1, 4.25], [5.61, -17.1, 5.94], [7.12, -15.59, 7.12], [8.53, -14.18, 5.7], [9.94, -12.76, 7.11], [11.35, -11.36, 5.67], [12.77, -9.92, 7.1], [5.6, -19.78, 8.47], [7.09, -18.46, 9.94], [8.51, -17.02, 8.56], [9.94, -15.6, 9.95], [-0.01, -11.36, 0.01], [1.41, -9.93, 1.42], [2.84, -8.51, 0.01], [4.24, -7.1, 1.43], [5.67, -5.72, 0.01], [7.12, -4.29, 1.39], [-0.04, -14.2, 2.84], [1.41, -12.78, 4.24], [2.83, -11.33, 2.85], [4.25, -9.92, 4.26], [5.68, -8.51, 2.83], [7.09, -7.1, 4.27], [2.74, -14.14, 5.77], [4.27, -12.78, 7.11], [5.66, -11.33, 5.68], [7.09, -9.93, 7.1], [8.51, -8.52, 5.67], [9.92, -7.09, 7.09], [2.92, -17.11, 8.46], [4.24, -15.62, 9.94], [5.68, -14.2, 8.56], [7.1, -12.77, 9.95], [8.51, -11.34, 8.52], [9.93, -9.94, 9.94], [5.68, -17.03, 11.35], [7.1, -15.61, 12.77], [0.01, -5.67, 0.03], [1.41, -4.26, 1.48], [2.74, -2.93, -0.05], [4.24, -1.44, 1.44], [-2.85, -11.35, 2.84], [-1.41, -9.94, 4.25], [0.02, -8.49, 2.86], [1.42, -7.07, 4.27], [2.92, -5.62, 2.92], [4.11, -4.14, 4.42], [-2.84, -14.2, 5.67], [-1.41, -12.79, 7.09], [0.0, -11.35, 5.68], [1.42, -9.93, 7.09], [2.84, -8.48, 5.68], [4.25, -7.07, 7.09], [5.6, -5.63, 5.59], [7.04, -4.26, 7.1], [0.01, -14.22, 8.5], [1.42, -12.78, 9.93], [2.83, -11.35, 8.52], [4.26, -9.93, 9.93], [5.66, -8.49, 8.49], [7.08, -7.1, 9.93], [2.84, -14.2, 11.35], [4.26, -12.77, 12.77], [5.68, -11.34, 11.35], [7.1, -9.94, 12.78], [2.83, -17.04, 14.17], [4.24, -15.59, 15.59], [-0.04, 0.0, 0.01], [1.4, 1.44, 1.4], [-2.81, -5.65, 2.86], [-1.39, -4.26, 4.27], [0.05, -2.75, 2.91], [1.54, -1.58, 4.41], [-5.69, -11.36, 5.65], [-4.24, -9.96, 7.07], [-2.83, -8.51, 5.66], [-1.42, -7.12, 7.09], [0.07, -5.61, 5.76], [1.53, -4.14, 6.98], [-2.83, -11.37, 8.5], [-1.4, -9.96, 9.92], [0.02, -8.5, 8.52], [1.44, -7.09, 9.93], [-2.84, -14.23, 11.35], [-1.43, -12.78, 12.76], [0.02, -11.36, 11.36], [1.43, -9.94, 12.77], [-0.01, -14.2, 14.19], [1.41, -12.77, 15.6], [-5.67, -5.68, 5.66], [-4.26, -4.26, 7.1], [-5.71, -8.55, 8.4], [-4.29, -7.13, 9.96], [-5.74, -11.61, 11.42], [-4.28, -9.95, 12.79]]}}, "run_times": ["r²SCAN relaxation of the crystal's own cell in VASP (2 atoms): 82 s on 16 vCPUs (AMD EPYC).", "r²SCAN relaxation in VASP (144 atoms): 233 s on 32 vCPUs (Intel Xeon).", "a leg of a r²SCAN trajectory in VASP, 7 runs (144 atoms): 675 to 3,652 s each on 32 vCPUs (AMD EPYC, Intel Xeon).", "r²SCAN relaxation after a trajectory, in VASP (144 atoms): 361 s on 32 vCPUs (AMD EPYC).", "single points in VASP (r²SCAN, PBEsol, RPBE), 3 runs (144 atoms): 119 to 139 s each on 32 vCPUs (AMD EPYC).", "single point in VASP (r²SCAN), 7 runs (144 atoms): 165 to 650 s each on 32 vCPUs (AMD EPYC, Intel Xeon).", "single points in VASP (r²SCAN, HSE06), 3 runs (144 atoms): 1,060 to 1,439 s each on 32 vCPUs (AMD EPYC).", "r²SCAN single point in VASP, with Bader's charges by critic2 (144 atoms): 220 s on 32 vCPUs (AMD EPYC)."]}